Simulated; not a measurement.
{"formula": "Tl3In3SnBr8", "space_group": "R-3m", "property": "orbital make-up of the electronic states", "method": {"name": "r²SCAN+rVV10, with Löwdin's projections of the states", "program": "our DFT code", "known_error": "In our tests on 61 crystals, our DFT code and VASP agreed within 0.05 eV on a centre and 1 point on a share nine times in ten, but another choice of orbitals often changes a share by 10 to 60% of itself, and typically moves a centre by 0.1 eV, or by 0.3 for an early metal's d and 0.7 for a metal's p."}, "notes": ["Our DFT code projects the states on free atoms' orbitals, made orthogonal by Löwdin's method, and our own script averages over energy, so counts and shares are approximate.", "A shell's centre is the mean energy of the middle 80% of its filled states, over all its element's atoms, and its marks are the means around their 10% and 90% points. Its count includes its share of the bonds, so a formally empty shell has one too.", "Energies are from the valence-band top, and states are counted down to −17 eV. A shell may have gaps between its marks, so its centre is a mean and needn't be a level. Weight in a distant band can pull a mark far out, and the centre too.", "The shares of the highest filled and the lowest empty state are means over any states that are degenerate with them. Those within 0.3 eV can differ, since a flatter band nearby can outweigh that state.", "The rest of the states lies in shells that aren't named, such as most elements' outer s, or in no orbital, as between the atoms.", "These states are calculated without spin–orbit coupling, which would split Br 4p, In 5p, Sn 5p and Tl 6p.", "The remaining notes are on the crystal's structure and ground state.", "Without spin–orbit coupling, the gap in r²SCAN+rVV10 of a halide of Tl or Pb is typically about 10% too narrow.", "With spin–orbit coupling a gap in r²SCAN+rVV10 is usually too narrow, so it needn't be nearer the real one than the gap without."], "structure": {"cell": {"a": 9.255, "c": 22.788}, "sites": [["Tl", "9d", 0.5, 0, 0.5], ["In", "9e", 0.5, 0, 0], ["Sn", "3a", 0, 0, 0], ["Br", "6c", 0, 0, 0.2508], ["Br", "18h", 0.1535, 0.8465, 0.076]], "relaxed_in": "r²SCAN+rVV10", "starting_structure": "a calculated one from the Alexandria database"}, "values": {"filled_shells": {"Tl 6s": {"electrons_per_atom": 2.0, "centre_eV": -4.43, "lower_mark_eV": -5.5, "upper_mark_eV": -1.4}, "Tl 6p": {"electrons_per_atom": 0.8, "centre_eV": null, "lower_mark_eV": null, "upper_mark_eV": -1.4}, "In 5s": {"electrons_per_atom": 1.9, "centre_eV": -2.67, "lower_mark_eV": -4.7, "upper_mark_eV": -0.5}, "In 5p": {"electrons_per_atom": 0.8, "centre_eV": null, "lower_mark_eV": null, "upper_mark_eV": -2.1}, "Sn 5s": {"electrons_per_atom": 2.0, "centre_eV": -5.45, "lower_mark_eV": -7.0, "upper_mark_eV": -0.8}, "Sn 5p": {"electrons_per_atom": 1.4, "centre_eV": null, "lower_mark_eV": null, "upper_mark_eV": -3.0}, "Br 4p": {"electrons_per_atom": 5.4, "centre_eV": -2.74, "lower_mark_eV": -4.4, "upper_mark_eV": -1.2}}, "shares_within_0.3_eV_of_the_valence_band_top_percent": {"Br 4p": 49, "In 5s": 35, "Tl 6s": 11, "Tl 6p": 2, "In 5p": 1, "the rest": 1}, "shares_within_0.3_eV_of_the_conduction_band_bottom_percent": {"In 5p": 39, "Tl 6p": 36, "Sn 5p": 8, "Br 4p": 3, "In 5s": 1, "the rest": 14}, "shares_of_the_highest_filled_state_percent": {"Br 4p": 51, "In 5s": 35, "Tl 6s": 13, "the rest": 1}, "shares_of_the_lowest_empty_state_percent": {"In 5p": 43, "Tl 6p": 42, "the rest": 16}}, "ground_state": {"method": "r²SCAN+rVV10", "program": "our DFT code", "energy_above_hull_meV_per_atom": 83, "magnetic_order": "none"}, "notes_on_the_results": {"notes": ["Part of Tl 6p lies far down, among the s bands, which pull its lower mark down to −15.0 eV, and can pull its centre too, which comes out at −4.79 eV, so neither is given as a value.", "Part of In 5p lies far down, among the s bands, which pull its lower mark down to −15.0 eV, and can pull its centre too, which comes out at −4.66 eV, so neither is given as a value.", "Part of Sn 5p lies far down, among the s bands, which pull its lower mark down to −13.5 eV, and can pull its centre too, which comes out at −4.41 eV, so neither is given as a value."]}, "run_times": {"this_property": ["Our DFT code, r²SCAN+rVV10 single point with density of states (15 atoms, 4×4×4 k-mesh, 8×8×8 k-mesh for the density of states): 66 s on 16 vCPUs (Intel Xeon)."]}}